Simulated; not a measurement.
{"formula": "HfSiO4", "space_group": "I4_1/amd", "property": "point defect", "of": {"defect": "Al on Si's site"}, "method": {"name": "r²SCAN supercell at one k-point, searched from several starting structures in PBEsol, corrected for its size, and set against HSE06's band edges, with the energies of the states that are stable or nearly so from a larger supercell of 252 atoms", "program": "VASP 6.6.1, with our DFT code for the band edges and the permittivity, and pydefect 0.10.1 for the correction", "known_error": "Twenty-four acceptors' levels were 0.26 eV from measured ones on average, and mostly too deep, and localised holes were up to 0.8 eV too deep; formation energies were 0.5 eV off for Schottky and Frenkel pairs, nearly all in halides, and a like calculation of neutral oxygen vacancies was 0.8 eV off; those tests had no larger supercell, with which 21 acceptors' error fell from 0.22 to 0.16 eV."}, "notes": ["Charges from +1 to −1 were calculated, in a supercell of 96 atoms whose images lie 11.1 Å apart. There, at one mean-value k-point, away from Γ, VASP relaxed nine defect structures with PBEsol, and then, with r²SCAN, the best at each charge that the defect held. A relaxation stops, often at its first step in the second functional, once it is predicted to gain under 4 meV more in the first or 8 meV in the second, and that gain is counted. One that runs out of steps may have up to 50 meV left. The size correction (after Kumagai and Oba) uses a static permittivity of 11.6.", "The remaining notes are on the crystal's structure and ground state.", "The gap in r²SCAN is typically 20 to 30% too narrow, by our tests."], "caution": "Some of these results are doubtful; see the notes after them.", "values": {"host_band_gap_eV": 7.24, "stable_charges": [0, -1], "further_charges_may_be_stable": true, "transition_levels": [{"charges": "0/-1", "above_valence_band_eV": 1.15, "below_conduction_band_eV": 6.09, "kind": "hole localised at the defect"}], "formation_energy_with_fermi_level_at_valence_band_top_eV": {"0": 2.14, "-1": 3.29}, "formation_energy_with_fermi_level_in_mid_gap_eV": -0.33, "growth_for_these_energies": {"favours_the_defect": "most", "chemical_potentials_from_elements_at_0_K_eV": {"Al": -6.62, "Si": -7.1}, "in_equilibrium_with": ["O₂ gas at 1000 K and 1 bar", "solid HfO₂ from the Materials Project", "solid Al₂O₃ from the Materials Project"]}, "unpaired_electrons": {"0": 1, "-1": 0}, "capture_of_a_carrier": {"charge_before": 0, "captures": "electron", "zero_phonon_line_eV": 6.09, "relaxation_energy_eV": 1.23, "mean_phonon_energy_meV": 61, "huang_rhys_factor": 20.2, "classical_barrier_to_nonradiative_capture_eV": 4.79, "emission_peak_if_radiative_eV": 4.86, "emission_width_at_300_K_eV": 0.71}}, "structure": {"origin_choice": 2, "cell": {"a": 6.582, "c": 5.971}, "sites": [["Hf", "4a", 0, 0.75, 0.125], ["Si", "4b", 0, 0.25, 0.375], ["O", "16h", 0, 0.0654, 0.1949]], "relaxed_in": "r²SCAN", "starting_structure": "a measured one from the Crystallography Open Database"}, "ground_state": {"method": "r²SCAN", "program": "our DFT code", "energy_above_hull_meV_per_atom": 0, "magnetic_order": "none"}, "notes_on_the_results": {"notes": ["Aligned by the mean electrostatic potential, HSE06's valence-band top lies 0.81 eV below r²SCAN's, and its conduction-band bottom 0.50 eV above r²SCAN's, whose gap is 5.94 eV with the supercell's settings. These values leave out spin–orbit coupling, which hardly changes the ground state's gap. Unless it is said below, a deep level stays put while those edges move, so its depth changes by that edge's shift.", "With r²SCAN, VASP also relaxed the states that are stable or nearly so in a larger supercell, of 252 atoms whose images lie 14.5 Å apart, and corrected them likewise. That changed their energies by −0.02 eV at 0 with the hole trapped and +0.01 eV at −1. The results include those changes, while the structures, the relaxation that follows a capture and any other state's energy are the first cell's. Counting from the valence-band top, the first cell alone gave (0/−1) at 1.12 eV.", "At the level (0/−1) the hole is localised on a single O (one with 1 Al and 2 Hf neighbours). Its energy is taken from the orbital that it empties, in the distorted cell with that orbital filled, since r²SCAN would spread it out, and moves with the valence-band top from r²SCAN to HSE06. It isn't known whether the defect can turn positive, since no starting structure put a second hole into the first one's distortion.", "At a charge of −1, it has 4 O at 1.73 Å, where Si had 4 O at 1.62 Å. At a charge of 0 the defect has the localised hole. 78% of its orbital is on one O. The O's bond to Al, of 1.73 Å, lengthens by 0.07 Å, and its 2 bonds to Hf, of 2.02 to 2.18 Å, lengthen by 0.16 Å.", "At a charge of 0 the defect can capture an electron from the conduction-band bottom, which frees 6.09 eV. The atoms then move, by 2.7 amu^½ Å in mass-weighted distance, and give 1.23 eV to phonons, so the emission peaks at 4.86 eV. Of that relaxation, 0.38 eV is the correction for the cell's size, mostly for the ions' polarisation beyond it. The motion and its forces are only those within the cell. By the forces that set off that motion, the phonons' mean energy is 61 meV, and so the Huang–Rhys factor is 20. That makes the band 0.65 eV wide at half its height in the cold, and 0.71 eV at 300 K. The two states' parabolas cross 4.8 eV up, which is the classical barrier to capture without light. Any error in HSE06's gap passes into these energies. Stiff modes rule the phonons' mean energy, so the Huang–Rhys factor is a lower bound. The electron is taken from its band's edge, though by this method it first traps itself in this crystal, by 0.55 eV, which would lower the zero-phonon line by as much. In our tests in GaN, this method's emission peaks were 0.15 to 0.9 eV too low.", "By this method a hole also traps itself in the perfect crystal, by 0.36 eV, so no more than the rest of its depth binds it to the defect.", "With the Fermi level at the valence-band top, the formation energy is 3.14 eV at a charge of +1. By these runs that charge is never stable, and in a larger cell the defect may not keep it.", "O₂ is taken as no richer than at 1000 K and 1 bar, and all else is at 0 K. With the Fermi level less than 3.95 eV below the conduction-band bottom its energy is below zero, so it would form until it had pushed the Fermi level back.", "Only the nearest neighbours are listed, so longer bonds may be left out. HSE06 often makes so wide a gap too narrow, by a few tenths of an eV or, in the widest, by over 2 eV, so levels may lie further from one edge or both than is given, and one just inside the true gap may be missed. The edges' error also passes into the formation energies of charged states, and of those with a shallow or localised carrier."]}, "run_times": {"this_property": ["Our DFT code, r²SCAN single point (12 atoms, 4×4×4 k-mesh): 4 s on 4 vCPUs (AMD EPYC 9R45).", "Our DFT code, HSE06 single point with band energies (12 atoms, 45 k-points, bands at 6 k-points): 41 s on 16 vCPUs (AMD EPYC).", "Our DFT code, r²SCAN single point with band energies (12 atoms, 192 k-points, bands at 4 k-points): 10 s on 4 vCPUs (AMD EPYC).", "Our DFT code, r²SCAN DFPT Γ-point phonons, permittivity and Born charges with their ground state (12 atoms, 4×4×4 k-mesh, further k-points of its own for the field's response): 31 s on 4 vCPUs (AMD EPYC 9R45).", "pydefect, finite-size charge corrections, 13 runs: 2 to 4 s each on 4 vCPUs, summing to 32 s.", "Its runs, timed or not, include those on the perfect crystal, and any on an element, but not those behind its hull of competing phases."]}}